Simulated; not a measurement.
{"step": "SiH3* → SiH2* + H*", "face": "Mo(110)", "about": "Part of a network of reactions for the thermal atomic layer deposition of Mo on itself. The slab was cut from the crystal at rev-vdW-DF2's lattice (a = 3.149 Å), and is 6.7 Å thick, with its lowest 50% of atoms held. In rev-vdW-DF2's tests of this slab with Cl, CO and an adatom, a finer k-mesh than the energies' moved an energy of adsorption by up to 0.03 eV (1.5%), a wider cell (where the site was the same) by 0.02 eV (0.8%), and more held layers by 0.02 eV (0.9%), where the percentages are of those energies' mean size. ", "method": "Plane-wave PAW DFT in our DFT code. rev-vdW-DF2 made the structures and vibrations, from starts that learned potentials proposed, and r²SCAN+rVV10, optB88-vdW and RPBE are single points on those structures. optB88-vdW is close kin to rev-vdW-DF2, so their agreement shows little, and RPBE has no dispersion, so it binds large fragments too weakly. A star marks what is adsorbed. Each fragment is alone in its cell on a clean face, where a film that grows is crowded and rough. Energies are electronic, with no zero-point energy unless they say so. The slab is Mo64, with its lowest 32 atoms held, in a cell of 1.12 nm² by 22.5 Å, with a dipole correction. Its k-mesh is 2×2 shifted for structures and 3×3 for energies, which are extrapolated from a Gaussian smearing of 0.2 eV. Each energy had a search for lower electronic states. rev-vdW-DF2's also tested for a magnet, and the other methods have spin only where it found one. Wavenumbers are with the slab held still, so by the reduced mass the stretch of a bond to one of its atoms is too low, by up to about half where that atom is much the lighter. Reactants and products are each at their lowest found, and apart, from runs that aren't among those timed here. Atoms count as bonded within 1.22 times the sum of their covalent radii plus 0.1 Å, and hollows of different stacking aren't told apart.", "search": "The learned potential PET-MAD began 18 scans and 40 guesses with the bonds half made, and refined the lowest, which it also tried at 24 other places. DFT tried 1 of the lowest paths, and a lower one may exist. Moves between sites and conformers are taken to be faster than the step. One calculator jumped between all these structures, which is the likely cause of any warning on its trajectory's energy.", "known_errors": ["Against 15 barriers of small molecules on Ru, Rh, Ir and NiAl, derived from measurements (three are those of functionals that match molecular beams, one of them RPBE), the mean absolute error was 0.41 eV (46% of the mean size) in rev-vdW-DF2, 0.50 (55%) in r²SCAN+rVV10, 0.35 (39%) in optB88-vdW and 0.16 (18%) in RPBE. On average rev-vdW-DF2 put the 7 from the gas 0.56 eV (77%) too low, the 5 splittings on the surface 0.29 eV (31%) too low and the 3 recombinations 0.28 eV (22%) too high. In rev-vdW-DF2, 29 differences between them of over 0.2 eV (0.87 on average) were 58% off, and 86% had the right sign. So rev-vdW-DF2 missed our pass mark (0.2 eV and 25%, with differences under 50% off and 85% right in sign). RPBE met it. Trends between faces are barely tested. No measured case had a halogen, a precursor or a large ligand, or was on Mo or a silicide.", "A random 162 steps were searched again on PET-MAD alone, about three times as hard and from another seed. In rev-vdW-DF2 its top was over 0.1 eV lower (about 14% of a typical barrier) in 24, and that much higher in 11. Only 10 of the lower ones were converged saddles that lead to the products, and those were at most 0.5 eV lower.", "As a test of the program alone, VASP made r²SCAN+rVV10 single points on the same structures for 1099 steps of smaller fragments without spin. Its barriers differed from our DFT code's by a mean 0.004 eV (0.6% of their mean size), and by at most 0.03."], "outcome": "The top is a saddle that was converged on DFT's forces, with a negative curvature along its mode. DFT relaxations from its two sides gave the structures before and after it. Those could stop at 0.05 eV/Å, so either may be a shelf and no true minimum.", "top_above_the_reactants_eV": {"rev-vdW-DF2": 0.1, "r²SCAN+rVV10": 0.09, "optB88-vdW": 0.12, "RPBE": 0.1, "range": "0.03 eV, 29% of their mean size (0.03 eV without RPBE)"}, "reaction_energy_eV": {"rev-vdW-DF2": -0.4, "r²SCAN+rVV10": -0.45, "optB88-vdW": -0.39, "RPBE": -0.38, "range": "0.07 eV, 17% of their mean size (0.06 eV without RPBE)", "signs": "agree"}, "rates": {"about": "By transition-state theory, at kT/h over the highest in free energy of the top and the two sides, with no tunnelling, diffusion or count of equivalent paths. Where two fragments meet, a constant is per site, and is to be multiplied by both coverages. The adsorbate's atoms vibrate harmonically on a rigid slab, with imaginary modes and those under 50 cm⁻¹ raised to that, which understates the entropy of what is loosely bound.", "°C": [200, 300, 400], "forward": {"rev-vdW-DF2_zero_point_change_to_the_top_eV": -0.04, "rev-vdW-DF2_prefactor_over_the_top_at_300_°C_per_s": "5.0e+12", "log10_rate_constant_per_s": {"rev-vdW-DF2": [12.1, 12.2, 12.3], "r²SCAN+rVV10": [12.1, 12.3, 12.4], "optB88-vdW": [11.9, 12.1, 12.2], "RPBE": [12.0, 12.2, 12.3], "range": [0.2, 0.2, 0.2], "range_without_RPBE": [0.2, 0.2, 0.2]}}, "backward": {"rev-vdW-DF2_zero_point_change_to_the_top_eV": -0.03, "rev-vdW-DF2_prefactor_over_the_top_at_300_°C_per_s": "3.6e+12", "log10_rate_constant_per_s": {"rev-vdW-DF2": [7.5, 8.4, 9.1], "r²SCAN+rVV10": [7.1, 8.1, 8.8], "optB88-vdW": [7.5, 8.4, 9.1], "RPBE": [7.7, 8.6, 9.2], "range": [0.6, 0.5, 0.4], "range_without_RPBE": [0.4, 0.3, 0.3]}}}, "in_rev-vdW-DF2": {"apart": {"SiH3*": "Si to 3 Mo; H to 1 Mo (×2)", "H*": "H to 3 Mo", "SiH2*": "Si to 4 Mo; H to 1 Mo"}, "along_the_path": {"before": {"eV_against_the_top_on_the_structures_mesh": -0.1, "parting_Si1–H3_Å": 1.68, "bonded": "Si to 3 Mo; H to 1 Mo (×2)"}, "top": {"eV_against_the_top_on_the_structures_mesh": 0.0, "parting_Si1–H3_Å": 1.85, "bonded": "Si to 3 Mo; H to 1 Mo (×2)"}, "after": {"eV_against_the_top_on_the_structures_mesh": -0.32, "parting_Si1–H3_Å": 2.82, "bonded": "Si to 3 Mo; H to 3 Mo; H to 1 Mo"}}, "at_the_top": {"bonds_to_the_slab_Å": {"Si1–Mo(s)": [2.52, 2.53, 2.54], "H3–Mo(s)": [1.83], "H4–Mo(s)": [1.83]}, "own_bonds_Å": {"Si1–H2": 1.49, "Si1–H3": 1.85, "Si1–H4": 1.78}, "bader_charge_e": -0.58, "bader_charges_e": {"Si1": 0.95, "H2": -0.62, "H3": -0.44, "H4": -0.47}, "work_function_eV": {"clean": 4.84, "with_it": 4.78}, "d_band_centre_of_the_bonded_atoms_when_clean_eV": -0.21, "largest_move_of_a_slab_atom_Å": 0.14, "wavenumbers_cm-1": "393i 174 187 337 438 485 524 676 805 1495 1526 2141", "structure_Å": "Si1 0.00 0.00 1.87; H2 0.14 -0.10 3.35; H3 0.17 -1.84 1.68; H4 -1.48 1.00 1.95; Mo(s) -1.51 1.03 0.11; Mo(s) -0.55 -1.62 0.01; Mo(s) 1.34 1.02 0.00"}}, "run_times": ["a search for a fragment's poses with the learned potential PET-MAD (68 atoms): 80 s on 16 vCPUs (AMD EPYC).", "a search for a step's saddles with the learned potential PET-MAD (68 atoms): 712 s on 16 vCPUs (AMD EPYC).", "rev-vdW-DF2 search for a saddle and its ends in our DFT code, with the learned potential PET-MAD choosing the steps (68 atoms): 254 s on 16 vCPUs (AMD EPYC).", "rev-vdW-DF2 relaxation of a slab in our DFT code (64 atoms): 29 s on 16 vCPUs (AMD EPYC).", "rev-vdW-DF2 single point on a slab in our DFT code, with a search for lower electronic states, 3 runs (64 to 68 atoms): 19 to 242 s each on 16 vCPUs (AMD EPYC).", "r²SCAN+rVV10 single point on a slab in our DFT code, with a search for lower electronic states, 2 runs (64 to 68 atoms): 123 to 126 s each on 16 vCPUs (AMD EPYC).", "optB88-vdW single point on a slab in our DFT code, with a search for lower electronic states, 2 runs (64 to 68 atoms): 37 to 41 s each on 16 vCPUs (AMD EPYC).", "RPBE single point on a slab in our DFT code, with a search for lower electronic states, 2 runs (64 to 68 atoms): 28 to 32 s each on 16 vCPUs (AMD EPYC).", "rev-vdW-DF2 force constants of an adsorbate by finite differences in our DFT code (68 atoms): 229 s on 16 vCPUs (AMD EPYC)."]}